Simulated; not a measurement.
{"formula": "Sr2ZrSe4", "space_group": "Pbam", "property": "band gap under pressure", "method": {"name": "r²SCAN+rVV10, from cells of slightly less and more volume with the shape and atoms relaxed, at 0 K", "program": "dft", "known_error": "In our tests of r²SCAN on nine mostly stiff crystals without moments, the gap's dE/d ln V was on average 1.0 eV from the measured one and its dE/dP 7 meV per GPa, though a soft crystal's error per GPa can be many times that."}, "notes": ["The remaining notes are on the crystal's structure and ground state.", "The gap in r²SCAN+rVV10 is typically 20 to 30% too narrow, by our tests."], "structure": {"cell": {"a": 7.644, "b": 12.367, "c": 4.166}, "sites": [["Sr", "4g", 0.0935, 0.319, 0], ["Zr", "2b", 0, 0, 0.5], ["Se", "4g", 0.2254, 0.0508, 0], ["Se", "4h", 0.1215, 0.7995, 0.5]], "relaxed_in": "r²SCAN+rVV10", "starting_structure": "a calculated one from the Alexandria database"}, "values": {"gap_slope_with_pressure_meV_per_GPa": -43.5, "gap_slope_with_log_volume_eV": 2.16, "least_direct_gap_slope_with_log_volume_eV": 2.16, "hydrostatic_bulk_modulus_GPa": 49.7}, "ground_state": {"method": "r²SCAN+rVV10", "program": "dft", "energy_above_hull_meV_per_atom": 34, "band_gap_eV": 1.19, "magnetic_order": "none"}, "notes_on_the_results": {"notes": ["With 2% less and more volume (steps of 0.02 in ln V), and the shape and atoms relaxed, the pressure changes by +1.04 and −0.95 GPa, which is a bulk modulus of 49.7 GPa. Each 1% of volume changes a by 0.29%, b by 0.44% and c by 0.27%.", "The r²SCAN+rVV10 gap changes by −44 meV when squeezed and by +43 meV when stretched, so dE/d ln V is 2.16 eV and dE/dP is −43.5 meV per GPa.", "The gap stays direct, so the least direct gap has nearly the same slope."]}, "run_times": {"this_property": ["r²SCAN+rVV10 relaxation in a fixed cell, 6 runs (14 atoms, 135 k-points): from 10 s (1 step) to 23 s (4 steps) on 16 vCPUs (AMD EPYC), summing to 1.7 min.", "r²SCAN+rVV10 single point with band energies, 3 runs (14 atoms, 30 k-points, bands at 26 k-points): 8 to 9 s each on 16 vCPUs (AMD EPYC), summing to 26 s.", "Together these used 35 vCPU-minutes."]}}